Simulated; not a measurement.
{"formula": "Cu2ZnGeTeS3", "space_group": "Cm", "property": "band gap under pressure", "method": {"name": "r²SCAN, from cells of slightly less and more volume with the shape and atoms relaxed, at 0 K", "program": "dft", "known_error": "In our tests of r²SCAN on nine mostly stiff crystals without moments, the gap's dE/d ln V was on average 1.0 eV from the measured one and its dE/dP 7 meV per GPa, though a soft crystal's error per GPa can be many times that."}, "notes": ["The slopes leave out spin–orbit coupling, which can change them.", "The remaining notes are on the crystal's structure and ground state.", "r²SCAN puts Cu's and Ag's filled d levels too high, so such a compound's gap is typically 0.6 to 1.1 eV too narrow, and can close."], "values": {"gap_slope_with_pressure_meV_per_GPa": 46.8, "gap_slope_with_log_volume_eV": -3.42, "least_direct_gap_slope_with_log_volume_eV": -3.42, "hydrostatic_bulk_modulus_GPa": 73.0}, "structure": {"cell": {"a": 7.785, "b": 7.657, "c": 6.694, "beta": 124.89}, "sites": [["Cu", "4b", 0, 0.2198, 0], ["Zn", "2a", 0.4911, 0, 0.457], ["Ge", "2a", 0.9678, 0, 0.4671], ["Te", "2a", 0.3682, 0, 0.7469], ["S", "2a", 0.8589, 0, 0.7168], ["S", "4b", 0.3564, 0.2598, 0.2177]], "relaxed_in": "r²SCAN", "starting_structure": "a calculated one from the Open Quantum Materials Database"}, "ground_state": {"method": "r²SCAN", "program": "dft", "energy_above_hull_meV_per_atom": 52, "band_gap_eV": 0.44, "band_gap_with_spin_orbit_eV": 0.43, "magnetic_order": "none"}, "notes_on_the_results": {"notes": ["With 2% less and more volume (steps of 0.02 in ln V), and the shape and atoms relaxed, the pressure changes by +1.53 and −1.39 GPa, which is a bulk modulus of 73.0 GPa. Each 1% of volume changes a by 0.32%, b by 0.37% and c by 0.31%, and the angles too.", "The r²SCAN gap changes by +69 meV when squeezed and by −67 meV when stretched, so dE/d ln V is −3.42 eV and dE/dP is 46.8 meV per GPa.", "The gap stays direct, so the least direct gap has nearly the same slope."]}, "run_times": {"this_property": ["r²SCAN relaxation in a fixed cell, 7 runs (8 atoms, 245 k-points): from 15 s (4 steps) to 34 s (5 steps) on 16 vCPUs (AMD EPYC), summing to 2.6 min.", "r²SCAN single point with band energies, 3 runs (8 atoms, 128 k-points): from 19 s (bands at 44 k-points) to 22 s (bands at 67 k-points) on 4 vCPUs (AMD EPYC), summing to 63 s.", "Together these used 46 vCPU-minutes."]}}